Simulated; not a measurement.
{"material": "amorphous La₀.₆Y₀.₄O₁.₅ on GaN", "family": "amorphous insulators on GaN and silicon carbide", "design": {"channel": "GaN", "host": "La", "guest": "Y", "share": 0.4, "nitrogen": 0}, "what": "one cell of amorphous La₀.₆Y₀.₄O₁.₅", "formula": "La23Y15O57", "method": "Quenched from the melt with the learned potential PET-MAD, which also gave the vibrations, and relaxed with its cell in r²SCAN (our DFT code). The gap with vibrations is from one snapshot, so its difference from the gap at rest is noisy. A gap is at Γ. It passes over one filled level for every 20 anions, and up to as many empty ones that are spread over fewer than ten atoms. The optical permittivity is from r²SCAN in VASP.", "check_against_measurements": {"summary": "Barriers for holes were compared with 18 photoemission values from three groups, mostly of simple oxides on GaN. A change of insulator within one group's values was 0.63 eV off, against 1.03 eV for predicting no change, but among the metal oxides alone it was hardly better than predicting no change. Barriers for electrons failed the same check (1.6 eV off, no better than no change), and oxynitrides, the interface's own dipole and the other properties are unchecked.", "properties": {"barrier for holes": {"bar": "missed, with an error in a change of 0.63 eV, where 0.5 was allowed and predicting no change gives 1.03", "least_change_taken_as_resolved": "0.65 eV"}}, "failed": {"barrier for electrons": "an error in a change of 1.63 eV, against a bar of 0.50 and 1.60 for predicting no change"}}, "known_limit": "Against 12 measured cases on GaN and SiC, ten of this method's conduction edges were within about 0.8 eV, as often high as low. MgO's was about 3 eV too low, and that of an oxide of Al and Ti 1.5 eV too high. So a change in the barrier for electrons between insulators was no better than predicting none.", "caveats": ["By our own rule, a cell is partly crystallised if its cations' strongest Bragg peak is over half a perfect crystal's. Glassy ones have 0.15 to 0.4 of it, and some lie between.", "The hybrid's gaps of these glasses can miss those of real films by about 2 eV either way. Silica's is 9.9 eV against a measured 8.9 (Afanas'ev and Stesmans, 2000), and MgO's barriers on GaN are 2.3 eV for holes and 0.1 for electrons, against a measured 1.2 and 2.8 (Supardan and colleagues, 2019)."], "quench_ps": 13.8, "partly_crystallised": false, "density_g_cm3": 5.64, "optical_permittivity_zz": 3.991, "gap_ev": {"r2scan": 3.837, "hse06": 4.825, "dielectric_dependent_pbe0": 5.57, "dielectric_dependent_pbe0_with_vibrations": 5.458}, "cations": {"La": {"anions_around": 6.174, "median_bond_angstrom": 2.448}, "Y": {"anions_around": 5.933, "median_bond_angstrom": 2.277}}, "largest_force_left_ev_angstrom": 0.017, "structure_from_learned_potential": {"lattice_angstrom": [[11.659, 0.0, 0.0], [0.0, 11.659, 0.0], [0.0, 0.0, 11.659]], "sites_fractional": [["O", 0.0916, 0.3628, 0.9859], ["La", 0.6311, 0.6345, 0.0676], ["Y", 0.9565, 0.7319, 0.1565], ["O", 0.4839, 0.7379, 0.6651], ["La", 0.6878, 0.156, 0.1664], ["La", 0.8001, 0.4537, 0.2428], ["O", 0.6153, 0.504, 0.9111], ["O", 0.2312, 0.2827, 0.3748], ["O", 0.5315, 0.5412, 0.3917], ["O", 0.4922, 0.9392, 0.814], ["La", 0.4416, 0.418, 0.954], ["O", 0.2522, 0.4848, 0.2567], ["Y", 0.6097, 0.6147, 0.7577], ["O", 0.7913, 0.1019, 0.8963], ["Y", 0.1277, 0.5468, 0.9274], ["La", 0.8558, 0.6613, 0.4854], ["La", 0.6793, 0.8558, 0.3001], ["O", 0.0428, 0.1124, 0.9116], ["La", 0.4298, 0.3868, 0.2973], ["O", 0.1843, 0.1091, 0.1542], ["Y", 0.1249, 0.446, 0.4013], ["La", 0.1705, 0.9825, 0.9801], ["O", 0.9658, 0.902, 0.8369], ["O", 0.7594, 0.3333, 0.0918], ["O", 0.0243, 0.8993, 0.102], ["O", 0.3605, 0.9435, 0.0739], ["O", 0.9495, 0.2652, 0.7796], ["O", 0.9854, 0.111, 0.4008], ["Y", 0.8682, 0.9591, 0.0078], ["O", 0.5327, 0.7905, 0.18], ["La", 0.1612, 0.141, 0.4951], ["O", 0.4692, 0.2747, 0.795], ["O", 0.4863, 0.3103, 0.4819], ["O", 0.9678, 0.5495, 0.8084], ["O", 0.2828, 0.1548, 0.9229], ["O", 0.8454, 0.7552, 0.0067], ["O", 0.2073, 0.4337, 0.7716], ["O", 0.2534, 0.9394, 0.7966], ["Y", 0.1075, 0.8651, 0.7043], ["La", 0.3779, 0.9281, 0.2852], ["La", 0.6477, 0.194, 0.765], ["La", 0.1598, 0.3091, 0.1679], ["O", 0.5515, 0.125, 0.0111], ["O", 0.7459, 0.055, 0.3692], ["O", 0.75, 0.8266, 0.4894], ["Y", 0.877, 0.9693, 0.4882], ["O", 0.1581, 0.7058, 0.8119], ["La", 0.3624, 0.3628, 0.6346], ["Y", 0.8874, 0.7277, 0.8168], ["O", 0.9841, 0.3726, 0.2746], ["O", 0.7181, 0.7726, 0.7661], ["O", 0.9674, 0.8515, 0.3407], ["O", 0.2222, 0.7637, 0.5827], ["O", 0.7774, 0.0411, 0.6375], ["O", 0.816, 0.4649, 0.4415], ["Y", 0.0379, 0.0218, 0.2445], ["La", 0.3627, 0.765, 0.8199], ["O", 0.1943, 0.9718, 0.3727], ["O", 0.7459, 0.5579, 0.6394], ["O", 0.7156, 0.9529, 0.1217], ["La", 0.6157, 0.8967, 0.6453], ["O", 0.3577, 0.3183, 0.1143], ["O", 0.2965, 0.7451, 0.3293], ["O", 0.5263, 0.7239, 0.9293], ["Y", 0.1487, 0.2589, 0.8298], ["La", 0.571, 0.1306, 0.4465], ["Y", 0.1385, 0.7905, 0.4167], ["O", 0.4865, 0.5199, 0.1336], ["Y", 0.3844, 0.1384, 0.0879], ["O", 0.5281, 0.0941, 0.6416], ["O", 0.7332, 0.2946, 0.6104], ["O", 0.4814, 0.1184, 0.2593], ["Y", 0.3793, 0.0874, 0.7734], ["O", 0.3141, 0.5759, 0.9583], ["La", 0.8912, 0.417, 0.6738], ["O", 0.102, 0.633, 0.0973], ["Y", 0.6328, 0.4379, 0.5162], ["O", 0.0266, 0.3426, 0.5347], ["O", 0.2473, 0.1881, 0.6739], ["O", 0.269, 0.5113, 0.5241], ["O", 0.9721, 0.7405, 0.6357], ["La", 0.4093, 0.6554, 0.4961], ["La", 0.3125, 0.6372, 0.1518], ["Y", 0.9219, 0.0742, 0.7568], ["La", 0.1281, 0.5907, 0.6494], ["O", 0.9024, 0.113, 0.1308], ["La", 0.8623, 0.2586, 0.4307], ["O", 0.5216, 0.9196, 0.4239], ["O", 0.0303, 0.0082, 0.6095], ["O", 0.0525, 0.6175, 0.4415], ["O", 0.7955, 0.659, 0.2443], ["La", 0.5535, 0.9156, 0.0019], ["O", 0.6861, 0.2981, 0.3305], ["La", 0.9081, 0.2576, 0.9883], ["O", 0.5027, 0.5045, 0.6424]]}, "structure_after_r2scan": {"lattice_angstrom": [[11.519, 0.011, 0.085], [0.011, 11.798, -0.35], [0.085, -0.35, 11.798]], "sites_fractional": [["O", 0.0646, 0.3741, 0.981], ["La", 0.6577, 0.661, 0.0296], ["Y", 0.9631, 0.7396, 0.1562], ["O", 0.4951, 0.7394, 0.6432], ["La", 0.6764, 0.1498, 0.172], ["La", 0.6857, 0.4738, 0.2384], ["O", 0.6531, 0.5107, 0.8912], ["O", 0.2401, 0.2911, 0.4384], ["O", 0.5278, 0.5097, 0.3806], ["O", 0.4897, 0.94, 0.8099], ["La", 0.4872, 0.3903, 0.9771], ["O", 0.2636, 0.4743, 0.2668], ["Y", 0.604, 0.6153, 0.7501], ["O", 0.7886, 0.1005, 0.8942], ["Y", 0.1321, 0.549, 0.9292], ["La", 0.8632, 0.6482, 0.4817], ["La", 0.6869, 0.8481, 0.2923], ["O", 0.0364, 0.1202, 0.9183], ["La", 0.4108, 0.341, 0.3342], ["O", 0.1774, 0.1296, 0.1568], ["Y", 0.131, 0.4527, 0.4021], ["La", 0.1649, 0.9899, 0.9782], ["O", 0.9706, 0.9041, 0.8391], ["O", 0.7199, 0.3269, 0.0908], ["O", 0.0218, 0.912, 0.1037], ["O", 0.3513, 0.945, 0.0701], ["O", 0.9484, 0.2558, 0.7739], ["O", 0.9871, 0.125, 0.4142], ["Y", 0.8663, 0.9632, 0.0088], ["O", 0.5264, 0.7932, 0.1717], ["La", 0.1697, 0.125, 0.5036], ["O", 0.4814, 0.2728, 0.7998], ["O", 0.4914, 0.2934, 0.5079], ["O", 0.9682, 0.5617, 0.8201], ["O", 0.2805, 0.1711, 0.9354], ["O", 0.8544, 0.7608, 0.0047], ["O", 0.1901, 0.4322, 0.7678], ["O", 0.2472, 0.9519, 0.7939], ["Y", 0.1074, 0.8608, 0.7017], ["La", 0.3855, 0.9165, 0.28], ["La", 0.6616, 0.1925, 0.7448], ["La", 0.1749, 0.3377, 0.1357], ["O", 0.5403, 0.1127, 0.0209], ["O", 0.7501, 0.0422, 0.3595], ["O", 0.7606, 0.8222, 0.4849], ["Y", 0.8801, 0.9753, 0.4793], ["O", 0.1735, 0.702, 0.8161], ["La", 0.3544, 0.364, 0.6436], ["Y", 0.887, 0.7312, 0.8172], ["O", 0.0236, 0.3536, 0.278], ["O", 0.71, 0.7752, 0.7864], ["O", 0.9724, 0.8586, 0.3326], ["O", 0.2264, 0.765, 0.5797], ["O", 0.7804, 0.0393, 0.6371], ["O", 0.7865, 0.4789, 0.4056], ["Y", 0.0381, 0.0415, 0.245], ["La", 0.363, 0.7817, 0.7912], ["O", 0.1982, 0.9732, 0.3664], ["O", 0.7461, 0.5576, 0.6323], ["O", 0.7095, 0.9463, 0.1125], ["La", 0.6263, 0.8912, 0.6428], ["O", 0.3949, 0.312, 0.1366], ["O", 0.3042, 0.738, 0.3297], ["O", 0.4983, 0.7108, 0.9119], ["Y", 0.141, 0.2619, 0.8341], ["La", 0.5819, 0.1181, 0.4516], ["Y", 0.1428, 0.7936, 0.4128], ["O", 0.5322, 0.5356, 0.1183], ["Y", 0.374, 0.1335, 0.1027], ["O", 0.5337, 0.0828, 0.6446], ["O", 0.742, 0.2963, 0.5963], ["O", 0.4659, 0.117, 0.2756], ["Y", 0.3848, 0.0971, 0.7842], ["O", 0.3009, 0.4868, 0.0034], ["La", 0.8772, 0.422, 0.7053], ["O", 0.1167, 0.6465, 0.0974], ["Y", 0.6322, 0.4281, 0.5188], ["O", 0.9934, 0.4285, 0.5446], ["O", 0.2489, 0.1856, 0.685], ["O", 0.2728, 0.5135, 0.5314], ["O", 0.9736, 0.7317, 0.6434], ["La", 0.4068, 0.6464, 0.4878], ["La", 0.3373, 0.6174, 0.1542], ["Y", 0.9254, 0.0693, 0.7599], ["La", 0.1219, 0.5859, 0.6504], ["O", 0.8903, 0.122, 0.1355], ["La", 0.8753, 0.2934, 0.4016], ["O", 0.5294, 0.9164, 0.4157], ["O", 0.0342, 0.9945, 0.6052], ["O", 0.0588, 0.6282, 0.4203], ["O", 0.7829, 0.6645, 0.2181], ["La", 0.5437, 0.9139, 0.9956], ["O", 0.6692, 0.2871, 0.3348], ["La", 0.8917, 0.2589, 0.9978], ["O", 0.4979, 0.5055, 0.6378]]}, "run_times": ["r²SCAN and HSE06 on the channel's crystal in our DFT code (4 atoms): 11 s on 16 vCPUs (Intel Xeon).", "melt, quench and vibrations of the glass with PET-MAD, 6 runs (95 atoms): 1,026 to 1,241 s each on 4 vCPUs (AMD EPYC, Intel Xeon).", "r²SCAN relaxation of the glass in our DFT code, 6 runs (95 atoms): 117 to 526 s each on 16 vCPUs (AMD EPYC).", "levels of the glass in our DFT code, once with HSE06 and twice with dielectric-dependent PBE0, 6 runs (95 atoms): 269 to 451 s each on 16 vCPUs (AMD EPYC).", "melt and quench of the insulator on the channel with PET-MAD, 10 runs (277 atoms): 645 to 2,089 s each on 16 vCPUs (AMD EPYC, Intel Xeon).", "r²SCAN relaxation of the stack in our DFT code, 10 runs (367 atoms): 422 to 1,436 s each on 16 vCPUs (AMD EPYC, Intel Xeon)."]}